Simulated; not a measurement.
{"formula": "Sr4SbAsO", "space_group": "I4mm", "property": "electronic permittivity and Born charges", "method": {"name": "HSE06 perturbation theory, with the ions held, on the structure from r²SCAN+rVV10", "program": "dft", "known_error": "In our tests of HSE06 on 19 crystals without moments, the electronic permittivity was typically 2% from the measured one, and at worst 35% too low."}, "notes": ["Those differ slightly, which adds to the error of any difference between the runs, and can by itself fail a check.", "The indices and the reflectance, at normal incidence, hold well below the gap and above the vibrations, and the polarisability is by Clausius and Mossotti's relation. A single permittivity is a mean over directions, and the single index and the reflectance follow from the mean electronic permittivity. The principal indices are listed lowest first, and the birefringence is their spread.", "Tensors have x along a and y in the plane of a and b, and a Born tensor is that of the atom at its site's listed position, with a row for each direction of the field. An element's sites are numbered in the structure's order.", "The structure's stability wasn't tested in HSE06.", "The values leave out spin–orbit coupling.", "The remaining notes are on the crystal's structure and ground state.", "The gap in r²SCAN+rVV10 is typically 20 to 30% too narrow, by our tests.", "With spin–orbit coupling a gap in r²SCAN+rVV10 is usually too narrow, so it needn't be nearer the real one than the gap without."], "caution": "Some of these results are doubtful; see the notes after them.", "structure": {"cell": {"a": 4.871, "c": 17.063}, "sites": [["Sr", "2a", 0, 0, 0], ["Sr", "2a", 0, 0, 0.3498], ["Sr", "4b", 0, 0.5, 0.1608], ["Sb", "2a", 0, 0, 0.8039], ["As", "2a", 0, 0, 0.5317], ["O", "2a", 0, 0, 0.1465]], "relaxed_in": "r²SCAN+rVV10", "starting_structure": "a calculated one, made by putting other elements into a structure from the Materials Project or the Crystallography Open Database and relaxing it with the learned potential PET-OMat"}, "values": {"electronic_permittivity": 6.75, "refractive_index": 2.6, "principal_refractive_indices": [2.565, 2.614, 2.614], "birefringence": 0.049, "reflectance_below_the_gap": 0.197, "electronic_polarisability_Å3_per_formula_unit": 31.8, "electronic_permittivity_tensor": [[6.83, 0, 0], [0, 6.83, 0], [0, 0, 6.58]], "born_charges_e": [{"site": "Sr1", "mean": 2.4}, {"site": "Sr2", "mean": 2.25, "tensor": [[2.36, 0, 0], [0, 2.36, 0], [0, 0, 2.04]]}, {"site": "Sr3", "mean": 2.31, "tensor": [[2.6, 0, 0], [0, 2.08, 0], [0, 0, 2.25]]}, {"site": "Sb", "mean": -3.04, "tensor": [[-3.1, 0, 0], [0, -3.1, 0], [0, 0, -2.92]]}, {"site": "As", "mean": -3.17, "tensor": [[-3.1, 0, 0], [0, -3.1, 0], [0, 0, -3.32]]}, {"site": "O", "mean": -3.07, "tensor": [[-3.26, 0, 0], [0, -3.26, 0], [0, 0, -2.7]]}]}, "ground_state": {"method": "r²SCAN+rVV10", "program": "dft", "energy_above_hull_meV_per_atom": 0, "magnetic_order": "none"}, "notes_on_the_results": {"notes": ["The field's first k-mesh was too coarse, so HSE06's response is from a finer one.", "Where the gap without exact exchange is narrow or closed, as it is here, HSE06's electronic permittivity can be far off."]}, "run_times": {"this_property": ["HSE06 single point (7 atoms, 25 k-points): 11 s on 16 vCPUs (AMD EPYC).", "HSE06 DFPT permittivity and Born charges with their ground state (7 atoms, 25 k-points): 5.2 min on 16 vCPUs (AMD EPYC).", "r²SCAN DFPT permittivity and Born charges with their ground state (7 atoms, 25 k-points): 46 s on 4 vCPUs (AMD EPYC).", "r²SCAN DFPT permittivity and Born charges with their ground state (7 atoms, 72 k-points, 486-point k-mesh for the density and further k-points of its own for the field's response): 2.5 min on 4 vCPUs (AMD EPYC).", "HSE06 DFPT permittivity and Born charges with their ground state (7 atoms, 147 k-points, further k-points of its own for the field's response): 76 s on 32 vCPUs (AMD EPYC).", "Together these used 2.3 vCPU-hours."]}}